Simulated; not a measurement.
{"formula": "LaZrFe2Ge2C", "space_group": "Cm", "property": "relaxed structure and formation energy", "method": {"name": "r²SCAN", "program": "dft", "known_error": "On magnetic metals in our tests, it missed measured formation enthalpies by 0.08 eV per atom and volumes by 2% on average. Its competing phases and elements may have used any of our builds. Put on one zero, their energies agreed within 0.13 meV per atom in nine of ten, but about one magnetic run in fifty ended in another state."}, "notes": ["A learned potential took the relaxation's first steps, and DFT finished it. No distortion of lower symmetry was looked for, except any that an order of spins or orbitals brings, so the crystal may be unstable against one.", "The hull is built from a list of measured and predicted phases of these elements, in the same method. Most of those were relaxed by a learned potential and then loosely by DFT, which in a few left the potential's cell as it was.", "In our tests the cohesive energies of 22 transition metals missed by 0.4 eV per atom on average, and a compound carries its elements' errors in proportion.", "The states at the Fermi level are averaged over about 0.1 eV.", "A label such as Fe1 counts that element's sites, in the structure's order.", "Our list of phases has no other structure of this formula, so none was compared.", "r²SCAN puts the magnetic metals Cr, Fe and Co too low in energy beside many of their compounds, so one that has been made can seem unstable, most of all where that element is among its competing phases. In our tests, the formation energies of CoSb, Co₂P, Zr₂Co, HfCo₂, FeGe, FeSi and Cr₃Si lay about 0.1 to 0.2 eV per atom above measured ones, but those of Pt's alloys with Cr or Fe (CrPt₃, FePt, FePt₃ and Fe₃Pt) lay about as far below.", "r²SCAN can give a metal moments that are too large, or that the real one lacks, and can choose the wrong order."], "structure": {"cell": {"a": 10.748, "b": 3.809, "c": 7.064, "beta": 125.67}, "sites": [["La", "2a", 0, 0, 0], ["Zr", "2a", 0.123, 0, 0.5691], ["Fe", "2a", 0.367, 0, 0.2183], ["Fe", "2a", 0.7679, 0, 0.369], ["Ge", "2a", 0.412, 0, 0.6058], ["Ge", "2a", 0.7073, 0, 0.9539], ["C", "2a", 0.5762, 0, 0.3311]], "relaxed_in": "r²SCAN", "before_relaxation": {"source": "a calculated one from the Open Quantum Materials Database", "space_group": "Cm", "cell": {"a": 10.733, "b": 3.935, "c": 6.898, "beta": 128.51}, "sites": [["La", "2a", 0, 0, 0], ["Zr", "2a", 0.1131, 0, 0.5728], ["Fe", "2a", 0.3668, 0, 0.2144], ["Fe", "2a", 0.7554, 0, 0.3782], ["Ge", "2a", 0.3947, 0, 0.5802], ["Ge", "2a", 0.721, 0, 0.9944], ["C", "2a", 0.5684, 0, 0.3238]]}}, "values": {"formation_energy_eV_per_atom": -0.443, "energy_above_hull_meV_per_atom": 188, "cohesive_energy_eV_per_atom": 5.35, "band_gap_eV": 0.0, "states_at_fermi_level_per_eV_per_atom": 0.39, "unenhanced_sommerfeld_coefficient_mJ_per_K2_per_mol_of_atoms": 0.92, "density_g_per_cm3": 7.06, "volume_Å3_per_atom": 16.78, "magnetic_order": "antiferromagnetic", "kind_of_order_is_decided_in_this_method": true, "net_moment_μB_per_formula_unit": 0.0, "dimensions_of_bonding": 3, "is_polar": true, "nearest_neighbours_Å": {"Fe–C": 1.9, "Zr–C": 2.39, "Fe–Ge": 2.41, "La–C": 2.74}, "neighbours": {"La": "2 C at 2.74 Å, 5 Ge (1 at 2.97, 2 at 3.03 and 2 at 3.09 Å), 6 Fe at 3.16 to 3.62 Å, 4 Zr (1 at 3.42, 2 at 3.86 and 1 at 3.96 Å) and 2 La at 3.81 Å", "Zr": "2 C at 2.39 Å (106° apart), 5 Ge (1 at 2.96, 2 at 2.99 and 2 at 3.08 Å), 5 Fe (2 at 3.06, 1 at 3.21 and 2 at 3.26 Å), 4 La (1 at 3.42, 2 at 3.86 and 1 at 3.96 Å) and 2 Zr at 3.81 Å [1 more Fe at 3.73 Å]", "Fe1": "1 C at 1.90 Å, 3 Ge (1 at 2.49 and 2 at 2.51 Å), 2 Fe at 2.69 Å, 2 Zr at 3.06 Å and 3 La (2 at 3.26 and 1 at 3.29 Å)", "Fe2": "1 C at 1.92 Å, 3 Ge (2 at 2.41 and 1 at 2.61 Å), 2 Fe at 2.69 Å, 2 La at 3.16 Å and 3 Zr (1 at 3.21 and 2 at 3.26 Å)", "Ge1": "3 Fe (2 at 2.41 and 1 at 2.49 Å), 1 Ge at 2.65 Å, 3 Zr (1 at 2.96 and 2 at 3.08 Å) and 2 La at 3.03 Å", "Ge2": "3 Fe (2 at 2.51 and 1 at 2.61 Å), 1 Ge at 2.65 Å, 3 La (1 at 2.97 and 2 at 3.09 Å) and 2 Zr at 2.99 Å", "C": "2 Fe at 1.90 and 1.92 Å (167° apart), 2 Zr at 2.39 Å and 2 La at 2.74 Å [CFe₂Zr₂La₂ octahedron, angles 83 to 106°]"}, "lowest_mixture_of_other_formulas": [{"formula": "La3Ge5", "space_group": "Fdd2", "share_of_atoms": 0.381, "formation_energy_eV_per_atom": -0.855, "structure_is_from": "the Materials Project"}, {"formula": "ZrC", "space_group": "Fm-3m", "share_of_atoms": 0.286, "formation_energy_eV_per_atom": -1.003, "structure_is_from": "the Materials Project"}, {"formula": "Fe9Ge", "space_group": "C2/m", "share_of_atoms": 0.238, "formation_energy_eV_per_atom": -0.05, "structure_is_by_analogy": true}, {"formula": "Fe3Ge", "space_group": "Pm-3m", "share_of_atoms": 0.095, "formation_energy_eV_per_atom": -0.075, "structure_is_from": "the Materials Project"}], "energy_above_that_mixture_meV_per_atom": 188}, "notes_on_the_results": {"notes": ["The formation energy is relative to double hcp La, ω-Zr (lower in r²SCAN than its usual form), ferromagnetic bcc Fe, diamond Ge and graphite."]}, "run_times": {"relaxation_and_ground_state": ["The learned potential PET-OMat, first guess at the structure, which DFT may not use (7 atoms): 9 s on 4 vCPUs (AMD EPYC).", "r²SCAN single point (7 atoms, 96 k-points, spin-polarised): 3.9 min on 4 vCPUs (Intel Xeon).", "r²SCAN relaxation, 7 runs: from 12 s (7 atoms, 360 k-points, 7 steps) to 2.7 min (28 atoms, 96 k-points, spin-polarised, 8 steps) on 16 vCPUs, summing to 6.9 min.", "r²SCAN single point, 3 runs (7 atoms, 360 k-points, light settings): from 25 s to 42 s (spin-polarised) on 4 vCPUs (Intel Xeon), summing to 1.8 min.", "r²SCAN single point, 32 runs (spin-polarised): from 8 s (7 atoms, 360 k-points, light settings) to 72 s (14 atoms, 200 k-points, light settings) on 16 vCPUs, summing to 14 min.", "r²SCAN single point with band energies (14 atoms, 480 k-points, bands at 264 k-points, spin-polarised): 2.5 min on 16 vCPUs (Intel Xeon).", "Together these used 6.7 vCPU-hours."]}}